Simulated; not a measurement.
{"subject": "Segregation of N as an interstitial to the Σ3 (111)[1-10] symmetric tilt boundary of RhAl (CsCl type)", "series": ["Guests as interstitials at the Σ3 (111)[1-10] symmetric tilt boundary of RhAl (CsCl type), in which the guest changes", "N as an interstitial at the grain boundaries of RhAl (CsCl type), in which the boundary changes"], "method": "Plane-wave PAW r²SCAN, at a cutoff of 510 eV, with no spin–orbit coupling, zero-point energy or entropy. The periodic cell has 112 sites and one guest for every 0.61 nm² of the boundary, 8.4 Å from its images. Its size is fixed, and its second boundary, whose atoms are held, is 12.4 Å away. The learned potential PET-MAD proposed forms at the boundary from 49 starts. r²SCAN relaxed 6 of those forms, mostly the likeliest to be lowest. The perfect crystal, in a cell of 128 sites, was searched likewise. Throughout, the perfect crystal included, the guest is an added atom. It may prefer another sort of site, which isn't compared here. A guest beside a vacancy wasn't tried, and a large one may lie lower there. Relaxations ran to 0.015 eV/Å, looser than the program's default, on 6 k-points with a Gaussian smearing of 0.25 eV. Each energy is a single point on 39 k-points, at a smearing of 0.15 eV, with a search for lower electronic states, extrapolated to no smearing. In those the program solves a few k-points and interpolates to the rest, which isn't its default, and the search's trials take a coarser mesh. The other cells' meshes are about as dense. The other methods are such single points on r²SCAN's lowest structures, scaled to their own volume of RhAl: PBEsol (480 eV, lengths × 0.9977) and RPBE (480 eV, lengths × 1.0142). Neighbours are an element's atoms up to 1.25 times as far as its nearest. A Bader charge is left out where the program warned that the basins are ill-defined. A segregation energy is a form's energy less that of the guest's lowest form in the perfect crystal, so a negative one means that the boundary binds it. Whether the guest would dissolve or precipitate isn't tested.", "known_errors": "In our tests on 6 cases in conducting compounds, twice the area moved the lowest segregation energy by 0.03 eV on average (3% of the mean size, and at most 0.05 eV), and the change in the work of separation by 0.02 eV on average (2% of the mean size, and at most 0.03 eV). Harder searches on other potentials found a form over 0.05 eV lower, in the bulk or at the boundary, in 1 of 20 random cases, and on the faces in 1 of 20. The wider cells were of NiAl, RuAl and TiN, the searches were in those, ZrN and TaN, and neither had a silicide or an antisite. An added guest in a conducting compound has many forms. ", "lab_check": "Too few measurements could be compared to pass or fail our segregation energies in conducting compounds. Against the only one, a loosely measured free energy in NiAl, r²SCAN bound the guest too strongly, by 438% of the measured size.", "clean_boundary": {"method": "r²SCAN", "crystal": "CsCl type", "sigma": 3, "disorientation_deg": 60.0, "energy_J_m2": 1.667, "excess_volume_A": 0.4, "work_of_separation_J_m2": 3.26, "roomiest_hole_radius_A": 2.08, "roomiest_hole_radius_in_the_bulk_A": 1.67, "repeat_in_coincidence_cells": 1, "found_by": "A search of 989 trials on interatomic potentials, ranked by the learned PET-MAD, varied the grains' slide, the boundary's number of atoms and its repeat, at the crystal's composition. r²SCAN relaxed the lowest candidates, and this is the lowest of those that ended soundly, or the simplest that ties with it."}, "in_the_perfect_crystal": [{"form": "interstitial", "r²SCAN": {"nearest_site_of_the_clean_cell_A": 1.49, "guest_to_neighbours_A": {"Al": [1.78, 1.78], "Rh": [2.2, 2.2, 2.2, 2.2]}, "guest_Voronoi_volume_A3": 8.6, "largest_move_of_the_host_A": 0.29, "guest_Bader_charge_e": -1.81}}, {"form": "interstitial", "r²SCAN": {"nearest_site_of_the_clean_cell_A": 1.49, "guest_to_neighbours_A": {"Rh": [1.96, 1.96], "Al": [1.99, 1.99, 2.0, 2.0]}, "guest_Voronoi_volume_A3": 7.8, "largest_move_of_the_host_A": 0.47, "guest_Bader_charge_e": -2.17, "above_the_lowest_eV": 0.17}}], "at_the_boundary": [{"form": "interstitial, on the plane", "such_places_per_nm2": 19.52, "r²SCAN": {"nearest_site_of_the_clean_cell_A": 1.72, "guest_to_neighbours_A": {"Al": [1.85, 1.85], "Rh": [2.22, 2.22, 2.28, 2.29]}, "guest_Voronoi_volume_A3": 9.8, "largest_move_of_the_host_A": 0.23, "segregation_energy_eV": -1.28}}, {"form": "interstitial, 1.2 Å from the plane", "such_places_per_nm2": 39.05, "r²SCAN": {"nearest_site_of_the_clean_cell_A": 1.44, "guest_to_neighbours_A": {"Al": [1.83, 1.87], "Rh": [2.05, 2.26, 2.27]}, "guest_Voronoi_volume_A3": 10.4, "largest_move_of_the_host_A": 0.47, "segregation_energy_eV": -1.18}}, {"form": "interstitial, 2.6 Å from the plane", "such_places_per_nm2": 39.05, "r²SCAN": {"nearest_site_of_the_clean_cell_A": 1.19, "guest_to_neighbours_A": {"Al": [1.95, 1.97, 1.98, 1.99], "Rh": [2.11, 2.13]}, "guest_Voronoi_volume_A3": 8.6, "largest_move_of_the_host_A": 1.1, "segregation_energy_eV": -0.58}}, {"form": "interstitial, 3.0 Å from the plane", "such_places_per_nm2": 39.05, "r²SCAN": {"nearest_site_of_the_clean_cell_A": 1.4, "guest_to_neighbours_A": {"Al": [1.8, 1.82], "Rh": [2.07, 2.28, 2.3]}, "guest_Voronoi_volume_A3": 9.4, "largest_move_of_the_host_A": 0.69, "segregation_energy_eV": -0.18}}], "lowest_form": {"segregation_energy_eV": {"r²SCAN": -1.28, "PBEsol": -1.26, "RPBE": -1.06}, "agreement": "The methods agree on the sign. In r²SCAN, PBEsol and RPBE the boundary binds the guest. They span 0.22 eV, or 17% of the largest."}, "cohesion": {"method": "The cell is parted at a weak cut, though not the weakest, by 13 Å of vacuum, with a dipole correction, and relaxed. The change in the work of separation is the guest's energy on the faces less that in its lowest form at the boundary (Rice and Wang's measure), so a positive one strengthens it and a negative one embrittles it. This is ideal brittle parting, with no plasticity, and it matters only as far as the guest gathers there. r²SCAN relaxed 3 of the potential's forms on the faces.", "lab_check": "Too few measurements could be compared to pass or fail our changes to cohesion in conducting compounds. r²SCAN had the right sign for 0 of 2 guests that mechanical tests find to strengthen NiAl's boundaries, or for 2 of 2 with the guest left where the cut finds it. No other compound was checked.", "doubts": ["Some of these results are doubtful; see the notes after them."], "with_the_guest_in_its_lowest_form_on_or_just_under_either_face": {"form": "added, 0.3 Å beyond the outermost plane of a face that ends in Al", "r²SCAN": {"guest_to_neighbours_A": {"Al": [1.9, 1.9, 2.03], "Rh": [2.08]}, "largest_move_of_the_host_A": 0.29, "guest_Bader_charge_e": -2.06, "change_in_work_function_eV": -0.27, "segregation_energy_eV": -2.83}, "change_in_work_of_separation_eV_per_guest": {"r²SCAN": -1.55, "PBEsol": -1.46, "RPBE": -1.62}, "at_this_coverage": {"r²SCAN": {"J_m2": -0.4, "percent_of_the_clean_work": -12.4}}, "agreement": "The methods agree on the sign. In r²SCAN, PBEsol and RPBE it lowers the work of this parting, which may not be the easiest. They span 0.16 eV, or 10% of the largest."}, "with_the_guest_left_where_that_cut_finds_it": "the same form", "notes_on_the_results": {"doubts": ["So its faces are metastable, and the value of a guest that disturbs them is unsure by up to about 0.3 eV."]}}, "structure": {"about": "The lowest form at the boundary, relaxed in r²SCAN, in Å, from the guest outwards. The boundary is normal to z.", "cell": [[8.425, 0.0, 0.0], [4.212, 7.296, 0.0], [0.0, 0.0, 24.867]], "atoms": "N 0.00 0.00 0.00; Al -1.18 -0.68 -1.25; Al -1.18 -0.68 1.25; Rh 1.08 0.62 -1.84; Rh 1.08 0.63 1.84; Rh 1.27 -1.90 0.00; Rh -1.01 2.05 0.00; Al 1.08 -1.81 2.74; Al 1.08 -1.81 -2.74; Al -1.03 1.84 -2.74; Al -1.03 1.84 2.74; Al 3.23 -0.59 1.23; Al 3.23 -0.60 -1.23; Al 1.10 3.10 -1.23; Al 1.10 3.10 1.23; Rh -3.16 -1.82 0.00; Rh 3.20 1.85 0.00; Rh -3.14 0.64 -1.96; Rh -1.02 -3.03 1.97; Rh -1.02 -3.03 -1.97; Rh -3.14 0.64 1.96; Rh -1.03 -0.59 -3.67; Rh -1.03 -0.59 3.68; Al 3.16 1.82 -2.72; Al 3.16 1.83 2.72; Al -3.16 -1.82 -2.76; Al -3.16 -1.82 2.76; Al 1.06 0.62 -4.47; Al 1.06 0.62 4.47; Rh 3.16 -0.59 3.69; Rh 3.16 -0.59 -3.69; Rh 1.07 3.03 -3.69; Rh 1.07 3.03 3.69; Al -1.04 -3.03 4.50; Al -1.04 -3.03 -4.50; Al -3.15 0.62 -4.49; Al -3.15 0.62 4.50; Rh 1.06 -1.81 -5.37; Rh 1.06 -1.81 5.37; Rh -1.04 1.83 -5.37; Rh -1.04 1.83 5.37; Al 5.30 3.06 -1.23; Al 5.30 3.06 1.23; Al -1.04 -0.60 -6.22; Al -1.04 -0.60 6.22; Rh -5.23 -3.02 -1.97; Rh -5.23 -3.02 1.97; Rh -3.15 -1.81 -5.37; Rh -3.15 -1.81 5.37; Rh 3.17 1.83 -5.37; Rh 3.17 1.83 5.37; Al 3.17 -0.60 -6.23; Al 3.17 -0.60 6.23; Al 1.06 3.05 -6.23; Al 1.06 3.05 6.23; Rh 5.28 3.05 -3.69; Rh 5.28 3.05 3.69; Rh 1.06 0.62 -7.08; Rh 1.06 0.62 7.08; Al -5.25 -3.03 -4.50; Al -5.26 -3.03 4.50; Rh -1.04 -3.03 -7.08; Rh -1.04 -3.03 7.08; Rh -3.15 0.62 -7.08; Rh -3.15 0.62 7.08; Al 1.06 -1.81 -7.96; Al 1.06 -1.81 7.96; Al -1.04 1.83 -7.96; Al -1.04 1.83 7.96; Al 5.28 3.05 -6.23; Al 5.27 3.05 6.23; Al -3.15 -1.81 -7.96; Al -3.15 -1.81 7.96; Al 3.17 1.83 -7.96; Al 3.17 1.83 7.96; Rh -1.04 -0.60 -8.76; Rh -1.05 -0.60 8.76; Rh -5.26 -3.03 -7.08; Rh -5.26 -3.03 7.08; Rh 3.17 -0.60 -8.76; Rh 3.17 -0.60 8.76; Rh 1.06 3.05 -8.76; Rh 1.06 3.05 8.76; Al 1.06 0.62 -9.73; Al 1.06 0.62 9.73; Al -1.04 -3.03 -9.73; Al -1.04 -3.03 9.73; Al -3.15 0.62 -9.73; Al -3.15 0.62 9.73; Rh 5.27 3.05 -8.76; Rh 5.27 3.05 8.76; Rh 1.06 -1.81 -10.50; Rh 1.06 -1.81 10.50; Rh -1.04 1.84 -10.50; Rh -1.04 1.84 10.50; Rh -3.15 -1.81 -10.50; Rh -3.15 -1.81 10.50; Rh 3.17 1.84 -10.50; Rh 3.17 1.84 10.50; Al -1.05 -0.60 -11.21; Al -1.05 -0.60 11.21; Al -5.26 -3.03 -9.73; Al -5.26 -3.03 9.73; Al 3.17 -0.60 -11.21; Al 3.17 -0.60 11.21; Al 1.06 3.05 -11.21; Al 1.06 3.05 11.21; Rh 1.06 0.62 -12.43; Al 5.27 3.05 -11.21; Al 5.27 3.05 11.21; Rh -1.05 -3.03 -12.43; Rh -3.15 0.62 -12.43; Rh -5.26 -3.03 -12.43"}, "run_times": ["relaxations with the learned potential PET-MAD, which propose the guest's sites, 3 runs (112 to 128 atoms): 97 to 101 s each on 16 vCPUs (AMD EPYC, Intel Xeon).", "r²SCAN relaxation, 25 runs (112 to 129 atoms): 116 to 724 s each on 8 vCPUs (AMD EPYC, Intel Xeon).", "r²SCAN single point, with a search for lower electronic states, in the DFT code (128 atoms): 575 s on 16 vCPUs (Intel Xeon).", "r²SCAN single point, with a search for lower electronic states, in the DFT code, 9 runs (112 to 129 atoms): 30 to 57 s each on one H200.", "PBEsol stresses of the perfect crystal, for its lattice, in the DFT code (2 atoms): 10 s on 16 vCPUs (AMD EPYC).", "PBEsol single point, with a search for lower electronic states, in the DFT code, 6 runs (112 to 129 atoms): 19 to 29 s each on one H200.", "RPBE stresses of the perfect crystal, for its lattice, in the DFT code (2 atoms): 8 s on 16 vCPUs (AMD EPYC).", "RPBE single point, with a search for lower electronic states, in the DFT code, 6 runs (112 to 129 atoms): 23 to 29 s each on one H200."]}